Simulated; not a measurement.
{"formula": "Ag5AuTe6", "space_group": "C2/m", "property": "Mössbauer parameters", "of": {"nucleus": "197Au"}, "method": {"name": "r²SCAN+rVV10", "program": "dft", "known_error": "Those of linear gold(I) were 11 to 38% too small, and those of square-planar gold(III) up to 1.9 mm/s off, most of all where the measured one is near zero."}, "notes": ["Spin–orbit coupling is left out, which can move the gradients at and beside Au and Te. In our tests it moved some heavy elements' by next to nothing, and Bi's in Bi₂Se₃ by over half."], "caution": "The crystal's structure or ground state is in some doubt; see the notes after the results.", "values": {"sites": {"Au": {"isomer_shift_mm_per_s": null, "quadrupole_splitting_mm_per_s": -0.72, "Vzz_1e21_V_per_m2": -6.83, "asymmetry": 0.03, "Vzz_axis": "towards a neighbouring Te"}}}, "structure": {"cell": {"a": 7.061, "b": 12.275, "c": 7.151, "beta": 109.8}, "sites": [["Ag", "2a", 0, 0, 0], ["Ag", "4g", 0, 0.3359, 0], ["Ag", "4h", 0, 0.1688, 0.5], ["Au", "2d", 0, 0.5, 0.5], ["Te", "4i", 0.2589, 0, 0.73], ["Te", "8j", 0.2461, 0.3359, 0.7552]], "relaxed_in": "r²SCAN+rVV10", "starting_structure": "a calculated one from the Alexandria database"}, "ground_state": {"method": "r²SCAN+rVV10", "program": "dft", "energy_above_hull_meV_per_atom": 53, "magnetic_order": "none"}, "notes_on_the_results": {"notes": ["The parameters are for atoms at rest. Velocities are for the γ ray of 77.3 keV. The splitting has the sign of eQVzz, for the ground level's tabulated quadrupole moment Q of +547 mb (Stone, IAEA, INDC(NDS)-0833, 2021).", "At Au the isomer shift comes out as +1.02 mm/s.", "At Au, a coarser mesh of k-points changes the quadrupole splitting by 0.04 mm/s.", "By Löwdin's projections in the DFT code, Au's d orbitals hold 9.58 electrons, and dxy + dx²−y² − (dxz + dyz)/2 − dz² is +0.07, with z along the axis of Vzz. These counts move charge from anions to cations, so they compare only between sites with like neighbours, and to about 0.03 electron. A positive imbalance makes Vzz more positive, but uneven p orbitals, which aren't counted, often outweigh it.", "The isomer shift is against a source in Pt, from the density at the nucleus by a straight line that is fitted to the measured shifts of 12 sites. It misses those by nearly a fifth of their range, so the shift isn't given as a value.", "The remaining notes are on the crystal's structure and ground state.", "Another structure of this formula, one from Alexandria in space group P-1, lies 6 meV per atom below the crystal."]}, "run_times": {"this_property": ["r²SCAN+rVV10 single point with electric field gradients (12 atoms, 9×9×9 k-mesh): 1.8 min on 16 vCPUs (Intel Xeon).", "r²SCAN+rVV10 single point with electric field gradients on a coarser k-mesh as a check (12 atoms, 288 k-points): 42 s on 4 vCPUs (Intel Xeon).", "r²SCAN+rVV10 single point (12 atoms, 288 k-points): 16 s on 16 vCPUs (AMD EPYC).", "Together these used 36 vCPU-minutes."]}}